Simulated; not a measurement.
{"formula": "Cu2InAlSe2S2", "space_group": "C2", "property": "effective masses", "method": {"name": "r²SCAN without spin–orbit coupling or phonons, as the bare bands' conductivity masses, averaged over each edge's carriers at 300 K", "program": "The DFT code and BoltzTraP2 26.3.1"}, "notes": ["A carrier's mass is the harmonic mean over directions.", "The distance to the next band is the least at one k-point, among the states within 0.1 eV of the edge.", "The remaining notes are on the crystal's structure and ground state.", "r²SCAN puts Cu's and Ag's filled d levels too high, so such a compound's gap is typically 0.6 to 1.1 eV too narrow, and can close."], "caution": "Some of these results are doubtful; see the notes after them.", "values": {"electron_mass_mₑ": 0.17, "electron_masses_by_direction_mₑ": {"at 4° from the normal to the bc plane": 0.15, "at 4° from c": 0.17, "along b": 0.18}, "electron_density_of_states_mass_mₑ": 0.16, "effective_density_of_conduction_states_at_300_K_per_cm3": 1.6e+18, "conduction_bottom_at": "Γ", "distance_to_the_next_conduction_band_eV": 1.38, "hole_mass_mₑ": 1.3, "hole_masses_by_direction_mₑ": {"at 13° from the normal to the ab plane": 1.1, "along b": 1.2, "at 13° from a": 1.7}, "hole_density_of_states_mass_mₑ": 2.6, "effective_density_of_valence_states_at_300_K_per_cm3": 1e+20, "valence_top_at": "Γ", "distance_to_the_next_valence_band_eV": 0.0}, "structure": {"cell": {"a": 7.822, "b": 11.091, "c": 5.544, "beta": 134.79}, "sites": [["Cu", "2a", 0, 0, 0], ["Cu", "2b", 0, 0.7211, 0.5], ["In", "2a", 0, 0.4868, 0], ["Al", "2b", 0, 0.2294, 0.5], ["Se", "4c", 0.2315, 0.8518, 0.9993], ["S", "4c", 0.2331, 0.1162, 0.4779]], "relaxed_in": "r²SCAN", "starting_structure": "a calculated one from the Open Quantum Materials Database"}, "ground_state": {"method": "r²SCAN", "program": "dft", "energy_above_hull_meV_per_atom": 45, "magnetic_order": "none"}, "notes_on_the_results": {"notes": ["The gap of these bands, 0.93 eV, is well under HSE06's with spin–orbit coupling, 1.73, so a light band's mass is probably too light."], "on_the_method": {"known_error": "These bands' gap is far from HSE06's, which our tests don't cover, and a light band's mass can then be off by a factor of two or more."}}, "run_times": {"this_property": ["r²SCAN single point with band energies (8 atoms, 128 k-points, bands at 103 k-points): 56 s on 4 vCPUs (AMD EPYC).", "r²SCAN single point with band energies, 4 runs (8 atoms, 128 k-points): from 23 s (bands at 265 k-points) to 34 s (bands at 320 k-points) on 16 vCPUs, summing to 1.9 min.", "BoltzTraP2, band interpolation and Boltzmann transport (8 atoms, 4 bands, 628 irreducible k-points): 9 s on 4 vCPUs (Intel Xeon).", "Together these used 34 vCPU-minutes."]}}